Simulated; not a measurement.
{"material": "VP on 4H-SiC(000-1)", "family": "contacts to silicon carbide", "design": {"semiconductor": "4H-SiC", "face": "(000-1)", "contact": "VP"}, "name": "VP on 4H-SiC(000-1)", "semiconductor": "4H-SiC", "semiconductor_face": "(000-1)", "contact": "VP", "contact_structure": "relaxed from COD 1539250", "contact_space_group": "P6_3/mmc", "spin": "none, so any magnetic order is left out", "terminating_element": null, "segregated_element": null, "method": "Periodic cells of alternating semiconductor and contact, each with two interfaces and its own orientation of the contact, which takes the strain. The learned potential PET-MAD chose each cell's endings and arrangement. Our DFT code then relaxed all but the semiconductor's middle in r²SCAN (PAW, 480 eV). A barrier joins r²SCAN's Fermi level to the bulk's HSE06 band edges through the electrostatic potential in that middle, with spin–orbit coupling in the valence edge. It is the named face's, and the interface energy is the mean of that face's and the opposite one's. The interface energy is against the bulk semiconductor and the strained contact, whose strain energy is the learned potential's, at the chemical potentials given, which are in the middle of any range that is left free, and against the pure element for any added atoms. That with no reservoir has each cell at the potentials that favour it least, of those that the two crystals allow. A relaxation has settled once its forces are under 0.12 eV/Å and the next step promises under 0.03 eV, or once they are under 0.35 eV/Å and two steps have gained under 0.03 eV.", "check_against_measurements": {"summary": "This method failed its comparison with measurements on such contacts. Against 8 published barriers of cleanly laid or reacted contacts on bare 6H-SiC, it was 0.39 eV off (root mean square), and 0.18 eV too high on average. Seven more, on oxygen-covered 3C-SiC, were 0.71 eV too low. Over all 15, the difference between two contacts was 0.51 eV off, which is worse than the 0.41 eV of predicting none, and had the right sign in only 12 of 23 pairs that differ by 0.2 eV or more. Most compounds, and interface energies, are unchecked. The calculated gaps are 0.11 to 0.14 eV under the measured ones in Hara's thesis (Kyoto University). So these values are this method's, and aren't known to be a real contact's.", "properties": {}}, "notes": ["with one cell, the barrier is that of the arrangement found, and another search could give a different one", "on this polar face the barrier is rough, as the potential's slope in the semiconductor's middle is followed in a straight line to the face", "every interface is clean and at 0 K; the search lets the outer 3 to 4 Å of each crystal mix, which for a reactive metal can take up most or all of the contact, as that may be only 11 Å thick", "the search is short and can miss the lowest arrangement, and the barriers have no image lowering or band bending", "the k-mesh is shifted to leave out the zone's centre, so states at a band's very edge aren't sampled; a negative barrier means that the Fermi level lies in the band, and its size is rough", "VASP supplied the band edges' small steps from the k-mesh to the true extrema, and the spin–orbit shift", "the search could add or remove outer atoms, so the element that meets the contact needn't be the one that usually ends this face"], "electron_barrier_eV": 0.98, "hole_barrier_eV": 2.16, "hse06_band_gap_eV": 3.14, "interface_energy_J_per_m2": 1.25, "interface_energy_with_no_reservoir_J_per_m2": 1.59, "values_are": "means over the cells", "cells_without_a_result": 0, "barrier_standard_error_eV": 0.27, "barrier_standard_error_is": "from the 0.27 eV by which such a contact's cells usually scatter", "chemical_potentials_against_the_elements_eV": {"Si": -0.36, "C": -0.36, "V": -0.89, "P": -0.89}, "cells": [{"contact_face": "(0001)", "contact_strains_percent": [-2.3, -2.3], "area_angstrom2": 24.6, "formula": "C24P15Si27V15", "electron_barrier_eV": 0.98, "hole_barrier_eV": 2.16, "interface_energy_J_per_m2": 1.25, "rough_electron_barrier_at_the_opposite_face_eV": 0.59, "k_mesh": [6, 6, 1], "largest_force_eV_per_angstrom": 0.059, "relaxation_settled": true, "thickest_mixed_layer_angstrom": 0.0, "contact_atoms": 30, "contact_atoms_over_3.6_angstrom_from_the_semiconductors": 24, "structure_from_the_learned_potential": {"lattice_angstrom": [[4.614, 2.664, 0.0], [-4.614, 2.664, 0.0], [-0.001, -1.78, 38.159]], "species": ["P", "P", "P", "V", "V", "V", "P", "P", "P", "Si", "Si", "Si", "C", "C", "C", "Si", "Si", "Si", "C", "C", "C", "Si", "Si", "Si", "C", "C", "C", "Si", "Si", "Si", "C", "C", "C", "Si", "Si", "Si", "C", "C", "C", "Si", "Si", "Si", "C", "C", "C", "Si", "Si", "Si", "C", "C", "C", "Si", "Si", "Si", "C", "C", "C", "Si", "Si", "Si", "V", "V", "V", "P", "P", "P", "V", "V", "V", "P", "P", "P", "V", "V", "V", "P", "P", "P", "V", "V", "V"], "cartesian_positions_angstrom": [[-3.074, 1.78, -15.744], [0.001, 1.78, -15.744], [-1.537, 4.444, -15.744], [0.002, 3.556, -14.164], [-1.536, 0.892, -14.164], [-3.074, 3.556, -14.164], [-1.536, 2.668, -12.64], [1.54, 2.668, -12.64], [-4.611, 2.668, -12.64], [-4.613, 2.667, -10.383], [-1.537, 2.667, -10.382], [1.539, 2.667, -10.382], [-3.075, 3.554, -9.777], [-1.538, 0.89, -9.777], [0.0, 3.554, -9.777], [0.0, 3.554, -7.864], [-3.076, 3.553, -7.864], [3.076, 3.554, -7.864], [1.538, 4.441, -7.259], [-1.538, 4.442, -7.259], [0.0, 1.778, -7.259], [0.0, 1.777, -5.35], [1.538, 4.441, -5.349], [-1.538, 4.441, -5.35], [1.538, 0.889, -4.728], [-1.537, 0.889, -4.728], [0.0, 3.553, -4.728], [1.538, 0.888, -2.832], [-1.538, 0.888, -2.832], [0.0, 3.552, -2.832], [-1.538, 2.664, -2.209], [0.0, 0.0, -2.209], [1.538, 2.664, -2.209], [-1.538, 2.664, -0.315], [0.0, 0.0, -0.315], [1.538, 2.664, -0.315], [1.538, 0.888, 0.315], [-1.538, 0.888, 0.315], [0.0, 3.552, 0.315], [1.538, 0.888, 2.203], [-1.538, 0.888, 2.203], [0.0, 3.552, 2.203], [0.0, 1.776, 2.826], [1.538, 4.44, 2.826], [-1.538, 4.44, 2.826], [0.0, 1.775, 4.716], [1.538, 4.439, 4.716], [-1.538, 4.44, 4.716], [1.538, 0.887, 5.356], [-1.538, 0.888, 5.356], [-0.001, 3.551, 5.356], [1.538, 0.885, 7.236], [-1.538, 0.886, 7.236], [-0.0, 3.549, 7.237], [-1.538, 2.661, 7.863], [0.0, -0.003, 7.864], [1.538, 2.661, 7.864], [-1.538, 2.664, 9.726], [0.0, 0.0, 9.726], [1.538, 2.664, 9.726], [0.001, 1.777, 11.448], [-3.074, 1.777, 11.448], [3.077, 1.777, 11.448], [1.539, 0.889, 12.975], [-1.537, 0.889, 12.975], [0.001, 3.552, 12.975], [0.0, 1.776, 14.575], [3.076, 1.776, 14.575], [-3.076, 1.776, 14.575], [1.538, 2.664, 16.134], [-1.538, 2.664, 16.134], [0.0, 0.0, 16.134], [-3.076, 1.776, 17.713], [3.075, 1.776, 17.713], [-0.0, 1.776, 17.713], [-0.0, 3.552, 19.28], [1.538, 0.888, 19.28], [-1.538, 0.888, 19.28], [-3.076, 1.776, 20.86], [3.076, 1.776, 20.86], [-0.0, 1.776, 20.86]]}, "structure_relaxed_in_r2scan": {"lattice_angstrom": [[4.614, 2.664, 0.0], [-4.614, 2.664, 0.0], [-0.0, -1.775, 38.224]], "species": ["P", "P", "P", "V", "V", "V", "P", "P", "P", "Si", "Si", "Si", "C", "C", "C", "Si", "Si", "Si", "C", "C", "C", "Si", "Si", "Si", "C", "C", "C", "Si", "Si", "Si", "C", "C", "C", "Si", "Si", "Si", "C", "C", "C", "Si", "Si", "Si", "C", "C", "C", "Si", "Si", "Si", "C", "C", "C", "Si", "Si", "Si", "C", "C", "C", "Si", "Si", "Si", "V", "V", "V", "P", "P", "P", "V", "V", "V", "P", "P", "P", "V", "V", "V", "P", "P", "P", "V", "V", "V"], "cartesian_positions_angstrom": [[-3.075, 1.776, -15.751], [0.001, 1.776, -15.751], [-1.537, 4.44, -15.751], [0.0, 3.552, -14.132], [-1.537, 0.888, -14.132], [-3.075, 3.552, -14.132], [-1.537, 2.665, -12.639], [1.538, 2.665, -12.639], [-4.613, 2.665, -12.639], [-4.614, 2.666, -10.385], [-1.538, 2.666, -10.385], [1.538, 2.666, -10.385], [-3.076, 3.554, -9.765], [-1.538, 0.89, -9.765], [0.0, 3.553, -9.765], [0.0, 3.553, -7.87], [-3.075, 3.553, -7.87], [3.076, 3.553, -7.87], [1.538, 4.441, -7.25], [-1.538, 4.441, -7.25], [0.0, 1.777, -7.25], [0.0, 1.777, -5.352], [1.538, 4.44, -5.352], [-1.538, 4.44, -5.351], [1.538, 0.888, -4.724], [-1.538, 0.889, -4.724], [-0.0, 3.552, -4.724], [1.538, 0.888, -2.832], [-1.538, 0.888, -2.832], [0.0, 3.552, -2.832], [-1.538, 2.664, -2.209], [0.0, 0.0, -2.209], [1.538, 2.664, -2.209], [-1.538, 2.664, -0.315], [0.0, 0.0, -0.315], [1.538, 2.664, -0.315], [1.538, 0.888, 0.315], [-1.538, 0.888, 0.315], [0.0, 3.552, 0.315], [1.538, 0.888, 2.203], [-1.538, 0.888, 2.203], [0.0, 3.552, 2.203], [0.0, 1.776, 2.826], [1.538, 4.44, 2.826], [-1.538, 4.44, 2.826], [-0.0, 1.776, 4.72], [1.538, 4.439, 4.72], [-1.538, 4.439, 4.72], [1.538, 0.888, 5.349], [-1.538, 0.888, 5.349], [0.0, 3.551, 5.349], [1.538, 0.888, 7.238], [-1.538, 0.888, 7.238], [-0.0, 3.552, 7.238], [-1.538, 2.664, 7.856], [0.0, 0.0, 7.855], [1.538, 2.664, 7.855], [-1.538, 2.663, 9.738], [0.0, -0.0, 9.738], [1.538, 2.663, 9.738], [0.0, 1.778, 11.466], [-3.076, 1.778, 11.466], [3.076, 1.778, 11.466], [1.538, 0.891, 12.995], [-1.538, 0.891, 12.995], [0.0, 3.555, 12.995], [0.0, 1.778, 14.615], [3.076, 1.778, 14.615], [-3.076, 1.778, 14.615], [1.538, 2.666, 16.173], [-1.538, 2.666, 16.173], [0.0, 0.002, 16.173], [-3.076, 1.778, 17.776], [3.076, 1.778, 17.776], [0.0, 1.778, 17.776], [0.0, 3.553, 19.332], [1.538, 0.89, 19.332], [-1.538, 0.89, 19.332], [-3.076, 1.775, 20.939], [3.076, 1.775, 20.939], [0.0, 1.775, 20.939]]}}], "notes_on_the_results": {"notes": ["the search could add or remove atoms at the chemical potentials given, as if from a reservoir, and the interface energy includes what that gained; had the two crystals been their only source, with pure elements left over, the same cells would give 1.59 J/m², or less if those elements reacted in turn"]}, "run_times": ["structure search with the learned potential PET-MAD, 2 runs (81 to 189 atoms): 482 to 1,235 s each on 16 vCPUs (AMD EPYC, Intel Xeon).", "r²SCAN relaxation in our DFT code (81 atoms): 77 s on 16 vCPUs (AMD EPYC).", "r²SCAN single point in our DFT code (81 atoms): 260 s on 16 vCPUs (Intel Xeon)."]}